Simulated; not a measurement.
{"formula": "SrNb2O6", "space_group": "P2_1/c", "property": "shifts of the vibrations at Γ with pressure", "method": {"name": "harmonic modes at Γ, from force constants by perturbation theory in r²SCAN, in cells with 2% less and more volume, with the shape and atoms relaxed", "program": "The DFT code, with our own scripts for the modes and their slopes", "known_error": "In our tests on 14 insulators without moments, half of 62 measured slopes, all under 10 cm⁻¹ per GPa, were met within 0.4, and nine in ten within 1.1."}, "notes": ["A Grüneisen parameter is −d ln ν/d ln V, and a slope is that times the frequency over the bulk modulus, both at zero pressure and 0 K.", "In our tests, two codes' Grüneisen parameters differed by up to 0.15 for lines above 170 cm⁻¹, and mostly by up to 0.4 for those from 90 to 150, and none under 90 was compared. For a line near 90 cm⁻¹ that pressure softens fast, they were −5.9 and −4.4.", "Polar modes are taken at their transverse frequencies.", "The cell's angles change too, so the axes' changes needn't add up to the volume's.", "The remaining notes are on the crystal's structure and ground state.", "In a wide-gap oxide of Ti, V, Nb, Ta, Mo or W, the gap in r²SCAN is typically 0 to 15% below the measured edge of absorption, by our tests."], "structure": {"cell": {"a": 7.717, "b": 5.601, "c": 11.046, "beta": 90.32}, "sites": [["Sr", "4e", 0.2499, 0.0352, 0.0391], ["Nb", "4e", 0.0122, 0.5258, 0.144], ["Nb", "4e", 0.4765, 0.0336, 0.3573], ["O", "4e", 0.0336, 0.7187, 0.9743], ["O", "4e", 0.0483, 0.6373, 0.712], ["O", "4e", 0.2486, 0.1408, 0.3711], ["O", "4e", 0.2508, 0.0328, 0.6462], ["O", "4e", 0.4491, 0.6421, 0.7129], ["O", "4e", 0.4668, 0.7195, 0.9743]], "relaxed_in": "r²SCAN", "starting_structure": "a measured one from the Crystallography Open Database"}, "values": {"highest_mode_slope_cm-1_per_GPa": 2.6, "highest_mode_gruneisen_parameter": 0.34, "least_gruneisen_parameter_of_modes_from_50_cm-1": -2.3, "modes": [{"frequency_cm-1": 81, "symmetry": "Au", "allowed_in": "infrared", "gruneisen_parameter": -1.9, "slope_cm-1_per_GPa": -1.3, "kinetic_energy_and_motion": "Nb 57%, Sr 31%"}, {"frequency_cm-1": 90, "symmetry": "Bu", "allowed_in": "infrared", "gruneisen_parameter": 1.0, "slope_cm-1_per_GPa": 0.7, "kinetic_energy_and_motion": "Nb 81%"}, {"frequency_cm-1": 92, "symmetry": "Ag", "allowed_in": "Raman", "gruneisen_parameter": 1.9, "slope_cm-1_per_GPa": 1.5, "kinetic_energy_and_motion": "Sr 80%, Nb 16%"}, {"frequency_cm-1": 93, "symmetry": "Bg", "allowed_in": "Raman", "gruneisen_parameter": 2.5, "slope_cm-1_per_GPa": 1.9, "kinetic_energy_and_motion": "Sr 82%"}, {"frequency_cm-1": 100, "symmetry": "Bg", "allowed_in": "Raman", "gruneisen_parameter": -1.7, "slope_cm-1_per_GPa": -1.4, "kinetic_energy_and_motion": "Nb 73%"}, {"frequency_cm-1": 100, "symmetry": "Bu", "allowed_in": "infrared", "gruneisen_parameter": 1.0, "slope_cm-1_per_GPa": 0.8, "kinetic_energy_and_motion": "Sr 46%, Nb 35%, O 19%"}, {"frequency_cm-1": 101, "symmetry": "Ag", "allowed_in": "Raman", "gruneisen_parameter": -1.4, "slope_cm-1_per_GPa": -1.2, "kinetic_energy_and_motion": "Nb 62%, O 36%"}, {"frequency_cm-1": 103, "symmetry": "Au", "allowed_in": "infrared", "gruneisen_parameter": 3.4, "slope_cm-1_per_GPa": 2.9, "kinetic_energy_and_motion": "Sr 93%"}, {"frequency_cm-1": 117, "symmetry": "Ag", "allowed_in": "Raman", "gruneisen_parameter": -1.7, "slope_cm-1_per_GPa": -1.7, "kinetic_energy_and_motion": "Nb 79%"}, {"frequency_cm-1": 123, "symmetry": "Bu", "allowed_in": "infrared", "gruneisen_parameter": 3.3, "slope_cm-1_per_GPa": 3.4, "kinetic_energy_and_motion": "Sr 70%, Nb 16%"}, {"frequency_cm-1": 127, "symmetry": "Ag", "allowed_in": "Raman", "gruneisen_parameter": 0.9, "slope_cm-1_per_GPa": 0.9, "kinetic_energy_and_motion": "Nb 81%"}, {"frequency_cm-1": 132, "symmetry": "Au", "allowed_in": "infrared", "gruneisen_parameter": 1.0, "slope_cm-1_per_GPa": 1.1, "kinetic_energy_and_motion": "Nb 67%, O 28%"}, {"frequency_cm-1": 139, "symmetry": "Bg", "allowed_in": "Raman", "gruneisen_parameter": 2.4, "slope_cm-1_per_GPa": 2.8, "kinetic_energy_and_motion": "Sr 92%"}, {"frequency_cm-1": 141, "symmetry": "Ag", "allowed_in": "Raman", "gruneisen_parameter": 2.3, "slope_cm-1_per_GPa": 2.7, "kinetic_energy_and_motion": "Sr 81%"}, {"frequency_cm-1": 141, "symmetry": "Au", "allowed_in": "infrared", "gruneisen_parameter": 0.5, "slope_cm-1_per_GPa": 0.7, "kinetic_energy_and_motion": "Sr 56%, Nb 31%"}, {"frequency_cm-1": 149, "symmetry": "Bu", "allowed_in": "infrared", "gruneisen_parameter": 1.4, "slope_cm-1_per_GPa": 1.8, "kinetic_energy_and_motion": "Sr 69%, Nb 28%"}, {"frequency_cm-1": 150, "symmetry": "Bg", "allowed_in": "Raman", "gruneisen_parameter": 1.6, "slope_cm-1_per_GPa": 2.0, "kinetic_energy_and_motion": "Sr 77%, Nb 20%"}, {"frequency_cm-1": 163, "symmetry": "Au", "allowed_in": "infrared", "gruneisen_parameter": 2.1, "slope_cm-1_per_GPa": 2.9, "kinetic_energy_and_motion": "Sr 59%, O 26%, Nb 16%"}, {"frequency_cm-1": 169, "symmetry": "Ag", "allowed_in": "Raman", "gruneisen_parameter": 2.3, "slope_cm-1_per_GPa": 3.3, "kinetic_energy_and_motion": "Sr 81%"}, {"frequency_cm-1": 170, "symmetry": "Au", "allowed_in": "infrared", "gruneisen_parameter": 1.15, "slope_cm-1_per_GPa": 1.6, "kinetic_energy_and_motion": "Nb 53%, O 37%"}, {"frequency_cm-1": 174, "symmetry": "Bu", "allowed_in": "infrared", "gruneisen_parameter": 2.33, "slope_cm-1_per_GPa": 3.4, "kinetic_energy_and_motion": "O 40%, Sr 31%, Nb 29%"}, {"frequency_cm-1": 182, "symmetry": "Bu", "allowed_in": "infrared", "gruneisen_parameter": 1.63, "slope_cm-1_per_GPa": 2.5, "kinetic_energy_and_motion": "O 51%, Nb 34%, Sr 16%"}, {"frequency_cm-1": 187, "symmetry": "Ag", "allowed_in": "Raman", "gruneisen_parameter": 0.59, "slope_cm-1_per_GPa": 0.9, "kinetic_energy_and_motion": "O 54%, Nb 41%"}, {"frequency_cm-1": 190, "symmetry": "Bg", "allowed_in": "Raman", "gruneisen_parameter": 0.82, "slope_cm-1_per_GPa": 1.3, "kinetic_energy_and_motion": "O 72%, Nb 22%"}, {"frequency_cm-1": 191, "symmetry": "Bu", "allowed_in": "infrared", "gruneisen_parameter": 0.85, "slope_cm-1_per_GPa": 1.4, "kinetic_energy_and_motion": "O 89%"}, {"frequency_cm-1": 197, "symmetry": "Bg", "allowed_in": "Raman", "gruneisen_parameter": 1.21, "slope_cm-1_per_GPa": 2.0, "kinetic_energy_and_motion": "Nb 65%, O 34%"}, {"frequency_cm-1": 204, "symmetry": "Au", "allowed_in": "infrared", "gruneisen_parameter": 1.48, "slope_cm-1_per_GPa": 2.5, "kinetic_energy_and_motion": "O 71%, Nb 25%"}, {"frequency_cm-1": 206, "symmetry": "Bg", "allowed_in": "Raman", "gruneisen_parameter": 1.5, "slope_cm-1_per_GPa": 2.6, "kinetic_energy_and_motion": "Nb 49%, O 42%"}, {"frequency_cm-1": 206, "symmetry": "Ag", "allowed_in": "Raman", "gruneisen_parameter": 1.31, "slope_cm-1_per_GPa": 2.3, "kinetic_energy_and_motion": "O 65%, Nb 18%, Sr 16%"}, {"frequency_cm-1": 209, "symmetry": "Au", "allowed_in": "infrared", "gruneisen_parameter": 0.81, "slope_cm-1_per_GPa": 1.4, "kinetic_energy_and_motion": "Nb 58%, O 39%"}, {"frequency_cm-1": 214, "symmetry": "Ag", "allowed_in": "Raman", "gruneisen_parameter": 1.8, "slope_cm-1_per_GPa": 3.2, "kinetic_energy_and_motion": "O 68%, Nb 30%"}, {"frequency_cm-1": 215, "symmetry": "Bg", "allowed_in": "Raman", "gruneisen_parameter": 0.85, "slope_cm-1_per_GPa": 1.5, "kinetic_energy_and_motion": "O 52%, Nb 46%"}, {"frequency_cm-1": 217, "symmetry": "Bu", "allowed_in": "infrared", "gruneisen_parameter": 0.51, "slope_cm-1_per_GPa": 0.9, "kinetic_energy_and_motion": "O 69%, Nb 31%"}, {"frequency_cm-1": 227, "symmetry": "Bu", "allowed_in": "infrared", "gruneisen_parameter": -2.3, "slope_cm-1_per_GPa": -4.4, "kinetic_energy_and_motion": "O 76%, Nb 20%"}, {"frequency_cm-1": 228, "symmetry": "Au", "allowed_in": "infrared", "gruneisen_parameter": 1.14, "slope_cm-1_per_GPa": 2.2, "kinetic_energy_and_motion": "O 60%, Nb 32%"}, {"frequency_cm-1": 230, "symmetry": "Bg", "allowed_in": "Raman", "gruneisen_parameter": -0.05, "slope_cm-1_per_GPa": -0.1, "kinetic_energy_and_motion": "O 57%, Nb 38%"}, {"frequency_cm-1": 231, "symmetry": "Ag", "allowed_in": "Raman", "gruneisen_parameter": 1.29, "slope_cm-1_per_GPa": 2.5, "kinetic_energy_and_motion": "O 66%, Nb 30%"}, {"frequency_cm-1": 247, "symmetry": "Bu", "allowed_in": "infrared", "gruneisen_parameter": 1.15, "slope_cm-1_per_GPa": 2.4, "kinetic_energy_and_motion": "O 56%, Nb 41%"}, {"frequency_cm-1": 259, "symmetry": "Bg", "allowed_in": "Raman", "gruneisen_parameter": 0.57, "slope_cm-1_per_GPa": 1.2, "kinetic_energy_and_motion": "O 52%, Nb 43%"}, {"frequency_cm-1": 263, "symmetry": "Au", "allowed_in": "infrared", "gruneisen_parameter": 0.11, "slope_cm-1_per_GPa": 0.2, "kinetic_energy_and_motion": "O 91%"}, {"frequency_cm-1": 268, "symmetry": "Bg", "allowed_in": "Raman", "gruneisen_parameter": 0.92, "slope_cm-1_per_GPa": 2.1, "kinetic_energy_and_motion": "O 71%, Nb 27%"}, {"frequency_cm-1": 269, "symmetry": "Ag", "allowed_in": "Raman", "gruneisen_parameter": 0.76, "slope_cm-1_per_GPa": 1.7, "kinetic_energy_and_motion": "O 77%, Nb 23%"}, {"frequency_cm-1": 272, "symmetry": "Ag", "allowed_in": "Raman", "gruneisen_parameter": 1.16, "slope_cm-1_per_GPa": 2.7, "kinetic_energy_and_motion": "O 92%"}, {"frequency_cm-1": 280, "symmetry": "Au", "allowed_in": "infrared", "gruneisen_parameter": 0.96, "slope_cm-1_per_GPa": 2.3, "kinetic_energy_and_motion": "O 70%, Nb 30%"}, {"frequency_cm-1": 285, "symmetry": "Bg", "allowed_in": "Raman", "gruneisen_parameter": -0.51, "slope_cm-1_per_GPa": -1.2, "kinetic_energy_and_motion": "O 67%, Nb 28%"}, {"frequency_cm-1": 294, "symmetry": "Ag", "allowed_in": "Raman", "gruneisen_parameter": 0.89, "slope_cm-1_per_GPa": 2.2, "kinetic_energy_and_motion": "O 98%"}, {"frequency_cm-1": 301, "symmetry": "Bu", "allowed_in": "infrared", "gruneisen_parameter": 0.78, "slope_cm-1_per_GPa": 2.0, "kinetic_energy_and_motion": "O 96%"}, {"frequency_cm-1": 303, "symmetry": "Au", "allowed_in": "infrared", "gruneisen_parameter": 0.85, "slope_cm-1_per_GPa": 2.2, "kinetic_energy_and_motion": "O 92%"}, {"frequency_cm-1": 318, "symmetry": "Bg", "allowed_in": "Raman", "gruneisen_parameter": 0.71, "slope_cm-1_per_GPa": 1.9, "kinetic_energy_and_motion": "O 86%"}, {"frequency_cm-1": 320, "symmetry": "Bu", "allowed_in": "infrared", "gruneisen_parameter": 0.97, "slope_cm-1_per_GPa": 2.6, "kinetic_energy_and_motion": "O 90%"}, {"frequency_cm-1": 322, "symmetry": "Bg", "allowed_in": "Raman", "gruneisen_parameter": 1.12, "slope_cm-1_per_GPa": 3.0, "kinetic_energy_and_motion": "O 82%, Nb 18%"}, {"frequency_cm-1": 325, "symmetry": "Ag", "allowed_in": "Raman", "gruneisen_parameter": 1.45, "slope_cm-1_per_GPa": 4.0, "kinetic_energy_and_motion": "O 87%"}, {"frequency_cm-1": 327, "symmetry": "Au", "allowed_in": "infrared", "gruneisen_parameter": 0.32, "slope_cm-1_per_GPa": 0.9, "kinetic_energy_and_motion": "O 86%"}, {"frequency_cm-1": 336, "symmetry": "Ag", "allowed_in": "Raman", "gruneisen_parameter": 1.39, "slope_cm-1_per_GPa": 4.0, "kinetic_energy_and_motion": "O 51%, Nb 49%"}, {"frequency_cm-1": 339, "symmetry": "Au", "allowed_in": "infrared", "gruneisen_parameter": 0.83, "slope_cm-1_per_GPa": 2.4, "kinetic_energy_and_motion": "O 91%"}, {"frequency_cm-1": 341, "symmetry": "Bu", "allowed_in": "infrared", "gruneisen_parameter": 0.46, "slope_cm-1_per_GPa": 1.3, "kinetic_energy_and_motion": "O 80%, Nb 20%"}, {"frequency_cm-1": 344, "symmetry": "Au", "allowed_in": "infrared", "gruneisen_parameter": 1.02, "slope_cm-1_per_GPa": 3.0, "kinetic_energy_and_motion": "O 78%, Nb 21%"}, {"frequency_cm-1": 352, "symmetry": "Ag", "allowed_in": "Raman", "gruneisen_parameter": 0.97, "slope_cm-1_per_GPa": 2.9, "kinetic_energy_and_motion": "O 92%"}, {"frequency_cm-1": 354, "symmetry": "Bg", "allowed_in": "Raman", "gruneisen_parameter": 1.13, "slope_cm-1_per_GPa": 3.4, "kinetic_energy_and_motion": "O 76%, Nb 24%"}, {"frequency_cm-1": 354, "symmetry": "Au", "allowed_in": "infrared", "gruneisen_parameter": 1.75, "slope_cm-1_per_GPa": 5.2, "kinetic_energy_and_motion": "O 88%"}, {"frequency_cm-1": 361, "symmetry": "Bu", "allowed_in": "infrared", "gruneisen_parameter": 0.56, "slope_cm-1_per_GPa": 1.7, "kinetic_energy_and_motion": "O 84%, Nb 16%"}, {"frequency_cm-1": 378, "symmetry": "Bg", "allowed_in": "Raman", "gruneisen_parameter": 1.38, "slope_cm-1_per_GPa": 4.4, "kinetic_energy_and_motion": "O 81%, Nb 18%"}, {"frequency_cm-1": 381, "symmetry": "Ag", "allowed_in": "Raman", "gruneisen_parameter": 1.17, "slope_cm-1_per_GPa": 3.8, "kinetic_energy_and_motion": "O 58%, Nb 42%"}, {"frequency_cm-1": 384, "symmetry": "Au", "allowed_in": "infrared", "gruneisen_parameter": 0.7, "slope_cm-1_per_GPa": 2.3, "kinetic_energy_and_motion": "O 86%"}, {"frequency_cm-1": 385, "symmetry": "Ag", "allowed_in": "Raman", "gruneisen_parameter": 0.93, "slope_cm-1_per_GPa": 3.0, "kinetic_energy_and_motion": "O 71%, Nb 29%"}, {"frequency_cm-1": 387, "symmetry": "Bu", "allowed_in": "infrared", "gruneisen_parameter": 1.7, "slope_cm-1_per_GPa": 5.5, "kinetic_energy_and_motion": "O 92%"}, {"frequency_cm-1": 391, "symmetry": "Bg", "allowed_in": "Raman", "gruneisen_parameter": 0.74, "slope_cm-1_per_GPa": 2.4, "kinetic_energy_and_motion": "O 81%, Nb 19%"}, {"frequency_cm-1": 409, "symmetry": "Bu", "allowed_in": "infrared", "gruneisen_parameter": 0.44, "slope_cm-1_per_GPa": 1.5, "kinetic_energy_and_motion": "O 84%, Nb 16%"}, {"frequency_cm-1": 411, "symmetry": "Au", "allowed_in": "infrared", "gruneisen_parameter": 0.96, "slope_cm-1_per_GPa": 3.4, "kinetic_energy_and_motion": "O 86%"}, {"frequency_cm-1": 414, "symmetry": "Bg", "allowed_in": "Raman", "gruneisen_parameter": 1.38, "slope_cm-1_per_GPa": 4.8, "kinetic_energy_and_motion": "O 85%"}, {"frequency_cm-1": 421, "symmetry": "Bu", "allowed_in": "infrared", "gruneisen_parameter": 0.87, "slope_cm-1_per_GPa": 3.1, "kinetic_energy_and_motion": "O 90%"}, {"frequency_cm-1": 424, "symmetry": "Ag", "allowed_in": "Raman", "gruneisen_parameter": 1.06, "slope_cm-1_per_GPa": 3.8, "kinetic_energy_and_motion": "O 94%"}, {"frequency_cm-1": 432, "symmetry": "Au", "allowed_in": "infrared", "gruneisen_parameter": 1.08, "slope_cm-1_per_GPa": 4.0, "kinetic_energy_and_motion": "O 81%, Nb 18%; stretches Nb–O"}, {"frequency_cm-1": 434, "symmetry": "Bg", "allowed_in": "Raman", "gruneisen_parameter": 1.01, "slope_cm-1_per_GPa": 3.7, "kinetic_energy_and_motion": "O 94%; stretches Nb–O"}, {"frequency_cm-1": 444, "symmetry": "Bg", "allowed_in": "Raman", "gruneisen_parameter": 0.52, "slope_cm-1_per_GPa": 1.9, "kinetic_energy_and_motion": "O 95%; stretches Nb–O"}, {"frequency_cm-1": 446, "symmetry": "Ag", "allowed_in": "Raman", "gruneisen_parameter": 0.42, "slope_cm-1_per_GPa": 1.6, "kinetic_energy_and_motion": "O 99%; stretches Nb–O"}, {"frequency_cm-1": 455, "symmetry": "Bu", "allowed_in": "infrared", "gruneisen_parameter": 1.24, "slope_cm-1_per_GPa": 4.8, "kinetic_energy_and_motion": "O 75%, Nb 24%"}, {"frequency_cm-1": 461, "symmetry": "Bu", "allowed_in": "infrared", "gruneisen_parameter": 1.6, "slope_cm-1_per_GPa": 6.2, "kinetic_energy_and_motion": "O 76%, Nb 24%"}, {"frequency_cm-1": 462, "symmetry": "Au", "allowed_in": "infrared", "gruneisen_parameter": 1.18, "slope_cm-1_per_GPa": 4.6, "kinetic_energy_and_motion": "O 89%"}, {"frequency_cm-1": 463, "symmetry": "Bg", "allowed_in": "Raman", "gruneisen_parameter": 0.69, "slope_cm-1_per_GPa": 2.7, "kinetic_energy_and_motion": "O 93%"}, {"frequency_cm-1": 465, "symmetry": "Ag", "allowed_in": "Raman", "gruneisen_parameter": 0.52, "slope_cm-1_per_GPa": 2.0, "kinetic_energy_and_motion": "O 98%; stretches Nb–O"}, {"frequency_cm-1": 507, "symmetry": "Bu", "allowed_in": "infrared", "gruneisen_parameter": 1.37, "slope_cm-1_per_GPa": 5.8, "kinetic_energy_and_motion": "O 91%; stretches Nb–O"}, {"frequency_cm-1": 523, "symmetry": "Bu", "allowed_in": "infrared", "gruneisen_parameter": 1.32, "slope_cm-1_per_GPa": 5.8, "kinetic_energy_and_motion": "O 90%; stretches Nb–O"}, {"frequency_cm-1": 551, "symmetry": "Ag", "allowed_in": "Raman", "gruneisen_parameter": -1.28, "slope_cm-1_per_GPa": -6.0, "kinetic_energy_and_motion": "O 96%; stretches Nb–O"}, {"frequency_cm-1": 555, "symmetry": "Au", "allowed_in": "infrared", "gruneisen_parameter": -0.55, "slope_cm-1_per_GPa": -2.6, "kinetic_energy_and_motion": "O 96%; stretches Nb–O"}, {"frequency_cm-1": 559, "symmetry": "Bg", "allowed_in": "Raman", "gruneisen_parameter": -0.97, "slope_cm-1_per_GPa": -4.6, "kinetic_energy_and_motion": "O 97%; stretches Nb–O"}, {"frequency_cm-1": 572, "symmetry": "Bu", "allowed_in": "infrared", "gruneisen_parameter": -0.8, "slope_cm-1_per_GPa": -3.9, "kinetic_energy_and_motion": "O 96%; stretches Nb–O"}, {"frequency_cm-1": 585, "symmetry": "Au", "allowed_in": "infrared", "gruneisen_parameter": 0.67, "slope_cm-1_per_GPa": 3.3, "kinetic_energy_and_motion": "O 86%; stretches Nb–O"}, {"frequency_cm-1": 615, "symmetry": "Ag", "allowed_in": "Raman", "gruneisen_parameter": 1.17, "slope_cm-1_per_GPa": 6.1, "kinetic_energy_and_motion": "O 87%; stretches Nb–O"}, {"frequency_cm-1": 617, "symmetry": "Au", "allowed_in": "infrared", "gruneisen_parameter": 0.71, "slope_cm-1_per_GPa": 3.7, "kinetic_energy_and_motion": "O 91%; stretches Nb–O"}, {"frequency_cm-1": 623, "symmetry": "Au", "allowed_in": "infrared", "gruneisen_parameter": 0.8, "slope_cm-1_per_GPa": 4.2, "kinetic_energy_and_motion": "O 93%; stretches Nb–O"}, {"frequency_cm-1": 633, "symmetry": "Bg", "allowed_in": "Raman", "gruneisen_parameter": 0.04, "slope_cm-1_per_GPa": 0.2, "kinetic_energy_and_motion": "O 88%; stretches Nb–O"}, {"frequency_cm-1": 634, "symmetry": "Ag", "allowed_in": "Raman", "gruneisen_parameter": 1.09, "slope_cm-1_per_GPa": 5.8, "kinetic_energy_and_motion": "O 86%; stretches Nb–O"}, {"frequency_cm-1": 635, "symmetry": "Ag", "allowed_in": "Raman", "gruneisen_parameter": 0.8, "slope_cm-1_per_GPa": 4.3, "kinetic_energy_and_motion": "O 94%; stretches Nb–O"}, {"frequency_cm-1": 647, "symmetry": "Bg", "allowed_in": "Raman", "gruneisen_parameter": 0.57, "slope_cm-1_per_GPa": 3.1, "kinetic_energy_and_motion": "O 87%; stretches Nb–O"}, {"frequency_cm-1": 676, "symmetry": "Bu", "allowed_in": "infrared", "gruneisen_parameter": -0.5, "slope_cm-1_per_GPa": -2.9, "kinetic_energy_and_motion": "O 80%, Nb 20%; stretches Nb–O"}, {"frequency_cm-1": 680, "symmetry": "Ag", "allowed_in": "Raman", "gruneisen_parameter": 0.8, "slope_cm-1_per_GPa": 4.6, "kinetic_energy_and_motion": "O 96%; stretches Nb–O"}, {"frequency_cm-1": 685, "symmetry": "Bg", "allowed_in": "Raman", "gruneisen_parameter": 0.78, "slope_cm-1_per_GPa": 4.5, "kinetic_energy_and_motion": "O 94%; stretches Nb–O"}, {"frequency_cm-1": 745, "symmetry": "Au", "allowed_in": "infrared", "gruneisen_parameter": 0.76, "slope_cm-1_per_GPa": 4.8, "kinetic_energy_and_motion": "O 87%; stretches Nb–O"}, {"frequency_cm-1": 821, "symmetry": "Bu", "allowed_in": "infrared", "gruneisen_parameter": 0.6, "slope_cm-1_per_GPa": 4.2, "kinetic_energy_and_motion": "O 97%; stretches Nb–O"}, {"frequency_cm-1": 852, "symmetry": "Au", "allowed_in": "infrared", "gruneisen_parameter": 0.22, "slope_cm-1_per_GPa": 1.6, "kinetic_energy_and_motion": "O 95%; stretches Nb–O"}, {"frequency_cm-1": 860, "symmetry": "Bg", "allowed_in": "Raman", "gruneisen_parameter": 0.58, "slope_cm-1_per_GPa": 4.2, "kinetic_energy_and_motion": "O 91%; stretches Nb–O"}, {"frequency_cm-1": 864, "symmetry": "Ag", "allowed_in": "Raman", "gruneisen_parameter": 0.15, "slope_cm-1_per_GPa": 1.1, "kinetic_energy_and_motion": "O 96%; stretches Nb–O"}, {"frequency_cm-1": 875, "symmetry": "Bu", "allowed_in": "infrared", "gruneisen_parameter": 0.41, "slope_cm-1_per_GPa": 3.0, "kinetic_energy_and_motion": "O 98%; stretches Nb–O"}, {"frequency_cm-1": 889, "symmetry": "Bg", "allowed_in": "Raman", "gruneisen_parameter": 0.34, "slope_cm-1_per_GPa": 2.6, "kinetic_energy_and_motion": "O 96%; stretches Nb–O"}], "bulk_modulus_GPa": 118, "percent_change_of_axes_for_1_percent_of_volume": {"a": 0.47, "b": 0.28, "c": 0.26}}, "ground_state": {"method": "r²SCAN", "program": "dft", "energy_above_hull_meV_per_atom": 0, "magnetic_order": "none"}, "notes_on_the_results": {"notes": ["A separate calculation of its harmonic spectrum, by frozen waves, found no imaginary mode at its own wavevectors."]}, "run_times": {"this_property": ["r²SCAN relaxation in a fixed cell, 7 runs (36 atoms, 90 k-points): from 26 s (1 step) to 64 s (6 steps) on 16 vCPUs (AMD EPYC), summing to 5.3 min.", "r²SCAN DFPT Γ-point phonons with their ground state, 3 runs (36 atoms, 24 k-points): 99 s to 1.8 min each on 16 vCPUs (AMD EPYC), summing to 5.2 min.", "Together these used 2.8 vCPU-hours."]}}